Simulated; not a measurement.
{"formula": "Nb3CoAl3Ge2", "space_group": "P-62m", "property": "Bader charges", "method": {"name": "r²SCAN, with Bader's analysis of the density", "program": "our DFT code", "known_error": "In our tests on over 100 crystals, our DFT code's and VASP's mean charges of an element differed by 0.01 e in the median, and by about 0.3 e at most, in perchlorates, where our DFT code's match a calculation with all the electrons."}, "notes": ["A Bader charge is not an oxidation state: in a salt it's usually smaller, and in an alloy it also counts how the atoms share the space.", "Our own script averages the atoms' charges, and gives any maximum of the density on a bond between two like atoms of a non-metal or metalloid to those atoms.", "Electrons between the atoms, as in an electride, count as an atom's unless the density has a maximum there.", "The remaining notes are on the crystal's structure and ground state.", "r²SCAN puts the magnetic metals Cr, Fe and Co too low in energy beside many of their compounds, so one that has been made can seem unstable, most of all where that element is among its competing phases."], "values": {"mean_charges_e": {"Nb": 0.8, "Co": -3.25, "Al": 1.63, "Ge": -2.02}, "mean_basin_volumes_Å3": {"Nb": 15.7, "Co": 22.9, "Al": 7.3, "Ge": 22.1}}, "structure": {"cell": {"a": 6.629, "c": 3.58}, "sites": [["Nb", "3f", 0.399, 0, 0], ["Co", "1a", 0, 0, 0], ["Al", "3g", 0.7598, 0, 0.5], ["Ge", "2d", "1/3", "2/3", 0.5]], "relaxed_in": "r²SCAN", "starting_structure": "a calculated one from the Alexandria database"}, "ground_state": {"method": "r²SCAN", "program": "our DFT code", "energy_above_hull_meV_per_atom": 99, "magnetic_order": "none"}, "run_times": {"this_property": ["Our DFT code, r²SCAN single point with Bader charges (9 atoms, 896 k-points): 56 s on 4 vCPUs (Intel Xeon)."]}}